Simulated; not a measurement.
{"formula": "PdAlIrO6", "space_group": "P-31c", "property": "magnetic ground state among collinear orders", "method": {"name": "r²SCAN", "program": "The DFT code, and the DFT code for spin–orbit coupling, in r²SCAN's locally collinear form", "known_error": "On oxides and halides that come out as metals without a U in our tests, it told rightly whether a magnet has a net moment or is an antiferromagnet in 25 of 44, and gave moments to 32 of 38 that have no magnetic order. Its competing phases and elements may have used any of our builds. Put on one zero, their energies agreed within 0.13 meV per atom in nine of ten, but about one magnetic run in fifty ended in another state."}, "notes": ["The moments are spins alone, and a site's is that within a sphere whose radius is about 0.4 of its atom's shortest bond. That holds only a third to three quarters of a 4d or 5d ion's spin.", "The values with spin–orbit coupling rest on a further run, with no atom moved and the spins started along c. All the others leave it out.", "Without a U, r²SCAN can turn an insulating oxide or halide with moments into a metal.", "The magnetic orders were compared without spin–orbit coupling, which is strong on Ir, and can change which is lowest.", "r²SCAN can give a metal moments that are too large, or that the real one lacks, and can choose the wrong order."], "caution": "Some of these results are doubtful; see the notes after them.", "values": {"magnetic_order": "ferromagnetic", "kind_of_order_is_decided_in_this_method": false, "net_moment_μB_per_formula_unit": 2.0, "magnetisation_T": 0.26, "site_moments_μB": {"Ir": 0.71, "O": 0.15}, "spin_polarisation_at_fermi_level_percent": -71, "whole_band_gap_of_the_insulating_spin_eV": 0.55, "with_spin_orbit": {"sizes_of_spin_moments_μB": {"Ir": 0.58, "O": 0.12}, "net_spin_moment_μB_per_formula_unit": 1.59}, "without_it_on_the_same_k_points": {"sizes_of_spin_moments_μB": {"Ir": 0.72, "O": 0.16}, "net_spin_moment_μB_per_formula_unit": 2.0}, "list_of_orders": [{"order": "parallel spins", "energy_meV_per_magnetic_atom": 0}, {"order": "spins opposed in 2/3 of the Ir–Ir pairs at 4.93 Å and 2/3 at 5.13 Å", "energy_meV_per_magnetic_atom": 0.0}, {"order": "spins opposed in 2/3 of the Ir–Ir pairs at 4.93 Å and half at 5.13 Å", "energy_meV_per_magnetic_atom": 12.0}, {"order": "spins opposed in none of the Ir–Ir pairs at 4.93 Å and half at 5.13 Å", "energy_meV_per_magnetic_atom": 16.8}]}, "structure": {"cell": {"a": 4.93, "c": 8.533}, "sites": [["Pd", "2b", 0, 0, 0], ["Al", "2c", "1/3", "2/3", 0.25], ["Ir", "2d", "2/3", "1/3", 0.25], ["O", "12i", 0.0092, 0.3544, 0.1293]], "relaxed_in": "r²SCAN", "starting_structure": "a calculated one from the Alexandria database"}, "ground_state": {"method": "r²SCAN", "program": "The DFT code, and the DFT code for spin–orbit coupling, in r²SCAN's locally collinear form", "energy_above_hull_meV_per_atom": 84}, "notes_on_the_results": {"notes": ["By their coarse meshes of k-points, the list's energies can be several meV off.", "The polarisation is averaged over about 0.1 eV, and is negative since it favours the minority spin.", "The magnetic order is undecided, since the lowest states are too close to rank with confidence. One of them has opposed spins and no net moment, and the values are for another.", "This is the lowest state found from 14 collinear starts. The list's distances and energies, per Ir, are from rougher runs with fewer k-points, on the structure relaxed from parallel spins. With the two compared states relaxed and with the full k-points, the best other state lies 0.2 meV per Ir higher. The list leaves out further states, from +22 up.", "The Ir ions lie on a symmetry axis and, by a rough count from the net moment, may have their d level partly filled. Uniform strains that split it led to no clearly lower state, but no run started from a Jahn–Teller distortion that alternates from ion to ion. So r²SCAN could have missed a gap that needs such a distortion, or an order of the orbitals or charges.", "It is a half-metal, with its gap in the majority spin. The polarisation's average reaches an edge of that gap, so the polarisation isn't a half-metal's 100% in the other spin, and the crystal may only be near one.", "The run with the coupling was started afresh, and also from larger moments. The starts ended within 0.1 meV per atom of each other, and the first is given.", "With spin–orbit coupling, Ir's spin density can point many ways within each atom, and r²SCAN has no unique form for that. The run with it takes the locally collinear form, which follows the spin's direction at each point. The gap and Ir's spin can depend strongly on that choice, and on the code. The projected form, which is the DFT code's default and takes only the spin along one axis, tends to give narrower gaps, and the multicollinear form wider ones. None is known to be the most accurate.", "The integral of the spin density's size, whatever its direction, is 1.75 μB per formula unit with the coupling and 2.19 without it."]}}